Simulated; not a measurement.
{"material": "amorphous Hf₉₅Al₅ oxide", "family": "amorphous high-κ oxides", "design": {"base": "Hf", "second": "Al", "second_percent": 5, "third": null, "third_percent": 0, "fourth": null, "fourth_percent": 0, "nitrogen": 0}, "nominal_atomic_percent": {"Al": 1.68, "Hf": 31.93, "O": 66.39}, "method": "The learned potential PET-MAD-S 1.6 cooled 6 melts of about 101 atoms (starting temperature 4300 to 4500 K) at 94 to 98 K/ps, with its pressure corrected to DFT's, to 45% of their starting temperature, and then to 300 K in a few ps. r²SCAN+rVV10 then relaxed each glass's atoms and volume at 0 K. Springs kept the hot anions from pairing. So fast a quench leaves more disorder than a real glass has, and the composition may really crystallise or unmix. VASP then calculated the cells in r²SCAN+rVV10 at one k-point, without spin. A cell counts as relaxed if no force is over 0.15 eV/Å. A learned potential proposes how the ions follow a strain or a field, and directions in which it slides are pinned. That can leave one cell's modulus a fifth too high. The moduli are Voigt's averages, an upper bound. Neighbours are counted within 1.32 times the cation's usual distance to its three nearest anions, and their means are over the cations. The mean bond length averages each kind of bond's median. The formation energy is from the elements' crystals and molecules, whose runs had their own cutoff and k-meshes, with no correction. The electrons' responses are plain r²SCAN's. The spectrum is of independent electrons on a finer mesh, with the empty bands raised by HSE06's shift. Tauc's line is fitted where α is 30,000 to 200,000 per cm, and no gap is given where it ends well below the cells' lowest transitions. The index is at 633 nm, from ε∞ in a finite field, with that spectrum's dispersion.", "check_against_measurements": {"summary": "Against measurements on dense films and bulk glasses of oxides and oxynitrides, this method's mean error, and its root-mean-square error in a change, were: density 1% low and 5% (45 cases); Young's modulus 18% low and 21% (29 cases); index 1% high and 3% (34 cases); dielectric constant κ 3% low and 37% (76 cases); Tauc gap 13% low and 23% (31 cases, and 1 with no value). Over amorphous materials of all sorts, they were 1% high and 2% for 50 bond lengths, and 1% high and 13% for 53 coordination numbers. No formation energy or thermal conductivity was compared.", "properties": {"density": {"bar": "met", "least_change_taken_as_resolved": "12%"}, "Young's modulus": {"bar": "missed, with an error in a change of 21% (23% among films), against a bar of 11% and 64% for predicting no change", "least_change_taken_as_resolved": "26%"}, "refractive index": {"bar": "missed, with an error in a change of 4.1% among films, against a bar of 3.5% and 19% for predicting no change", "least_change_taken_as_resolved": "7%"}, "dielectric constant κ": {"bar": "missed, with an error in a change of 37% (45% among films), against a bar of 15% and 90% for predicting no change", "least_change_taken_as_resolved": "57%"}, "Tauc gap": {"bar": "missed, with an error in a change of 23%, against a bar of 9% and 39% for predicting no change", "least_change_taken_as_resolved": "26%"}, "mean bond length": {"bar": "missed, with an error in a change of 2.7% among films, against a bar of 2% and 22% for predicting no change", "least_change_taken_as_resolved": "4%"}, "mean coordination number": {"bar": "missed, with an error in a change of 13% (15% among films), against a bar of 10% and 69% for predicting no change", "least_change_taken_as_resolved": "17%"}}}, "density_g_per_cm3": {"mean": 9.187, "standard_error": 0.082, "cells": 6}, "youngs_modulus_gpa": {"mean": 157.442, "standard_error": 5.734, "cells": 6}, "refractive_index": {"mean": 2.076, "standard_error": 0.01, "cells": 4}, "static_dielectric_constant": {"mean": 17.588, "standard_error": 0.614, "cells": 4}, "tauc_gap_ev": {"mean": 5.546, "standard_error": 0.054, "cells": 4}, "mean_coordination": {"mean": 6.34, "standard_error": 0.039, "cells": 6}, "mean_bond_length_angstrom": {"mean": 2.095, "standard_error": 0.003, "cells": 6}, "formation_energy_ev_per_atom": {"mean": -3.704, "standard_error": 0.004, "cells": 6}, "reuss_lower_bound_on_youngs_modulus_gpa": 146.122, "neighbours": {"Al": {"O": {"number": 4.9, "median_distance_angstrom": 1.855}}, "Hf": {"O": {"number": 6.415, "median_distance_angstrom": 2.104}}, "O": {"Al": {"number": 0.122, "median_distance_angstrom": 1.855}, "Hf": {"number": 3.087, "median_distance_angstrom": 2.104}}}, "spectrum": {"note": "Near and below the gap it includes the defect states that so fast a quench leaves.", "photon_energy_ev": [4.5, 5.0, 5.5, 6.0, 6.5, 7.0, 7.5, 8.0, 8.5], "epsilon_2": [0.0, 0.001, 0.036, 0.312, 1.235, 2.597, 4.125, 5.054, 5.369]}, "notes_on_the_results": {"remarks": ["HSE06's highest filled and lowest empty levels at Γ, which may be a defect's, lie 5.14, 5.15, 5.33, 5.65 eV apart in the cells. It puts the six levels on each side of the gap 1.12 eV further apart, on average, than r²SCAN does.", "Tauc's line is fitted to the cells' mean r²SCAN spectrum of independent electrons, raised by that much, where α is 30,000 to 200,000 cm⁻¹. α first reaches 10,000 cm⁻¹ at 5.70 eV and 100,000 cm⁻¹ at 6.35 eV.", "The cells' own indices are 2.067, 2.096, 2.089, 2.053, and those cells' mean density is 9.231 g/cm³."]}, "run_times": ["melt and quench on the learned potential PET-MAD-S 1.6 (with VASP's single points, to correct its pressure), 3 runs (101 atoms): 6,674 to 7,346 s each on 4 vCPUs (AMD EPYC).", "r²SCAN+rVV10 relaxation in VASP, 6 runs (99 to 101 atoms): 269 to 659 s each on 16 vCPUs (AMD EPYC, Intel Xeon).", "r²SCAN response to a field in VASP, 4 runs (101 atoms): 772 to 1,268 s each on 16 vCPUs (AMD EPYC, Intel Xeon).", "r²SCAN+rVV10 force constants in VASP, 4 runs (101 atoms): 561 to 758 s each on 16 vCPUs (AMD EPYC).", "r²SCAN+rVV10 elastic constants in VASP, 6 runs (99 to 101 atoms): 728 to 1,464 s each on 16 vCPUs (AMD EPYC, Intel Xeon).", "HSE06 levels in VASP, 4 runs (101 atoms): 151 to 375 s each on 16 vCPUs (AMD EPYC, Intel Xeon).", "r²SCAN optical spectrum in VASP, 4 runs (101 atoms): 774 to 1,118 s each on 16 vCPUs (AMD EPYC, Intel Xeon).", "melt and quench on the learned potential PET-MAD-S 1.6, 3 runs (99 to 101 atoms): 3,084 to 4,053 s each on 4 vCPUs (Intel Xeon)."]}